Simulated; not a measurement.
{"formula": "Li3Pa3Se8", "space_group": "R-3m", "property": "Bader charges", "method": {"name": "r²SCAN+rVV10, with Bader's analysis of the density", "program": "our DFT code", "known_error": "In our tests on over 100 crystals, our DFT code's and VASP's mean charges of an element differed by 0.01 e in the median, and by about 0.3 e at most, in perchlorates, where our DFT code's match a calculation with all the electrons."}, "notes": ["A Bader charge is not an oxidation state: in a salt it's usually smaller, and in an alloy it also counts how the atoms share the space.", "Our own script averages the atoms' charges, and gives any maximum of the density on a bond between two like atoms of a non-metal or metalloid to those atoms.", "Electrons between the atoms, as in an electride, count as an atom's unless the density has a maximum there.", "The values leave out spin–orbit coupling.", "The remaining notes are on the crystal's structure and ground state.", "Few compounds of Pa have been made, so a missing competing phase is likelier than usual.", "A partly filled 5f shell has several states in r²SCAN, and a calculation can end in one that is up to 0.1 eV per atom above the lowest, with another gap and another ranking of the magnetic orders.", "r²SCAN puts the filled 5f levels of protactinium too high and the empty ones too low, which can close a gap, and then makes its magnetic order unreliable.", "r²SCAN+rVV10 can give a metal moments that are too large, or that the real one lacks, and can choose the wrong order."], "caution": "The crystal's structure or ground state is in some doubt; see the notes after the results.", "structure": {"cell": {"a": 8.358, "c": 18.944}, "sites": [["Li", "3a", 0, 0, 0], ["Li", "6c", 0, 0, 0.3914], ["Pa", "9d", 0.5, 0, 0.5], ["Se", "6c", 0, 0, 0.2499], ["Se", "18h", 0.1575, 0.8425, 0.0859]], "relaxed_in": "r²SCAN+rVV10", "starting_structure": "a calculated one from the Alexandria database"}, "values": {"mean_charges_e": {"Li": 0.9, "Pa": 2.15, "Se": -1.14}, "mean_basin_volumes_Å3": {"Li": 4.1, "Pa": 20.8, "Se": 38.3}}, "ground_state": {"method": "r²SCAN+rVV10", "program": "our DFT code", "energy_above_hull_meV_per_atom": 62, "magnetic_order": "ferromagnetic", "kind_of_order_is_decided_in_this_method": false}, "notes_on_the_results": {"notes": ["The remaining notes are on the crystal's structure and ground state.", "The ground state's moments on protactinium are the spins alone, without the orbital moments that spin–orbit coupling brings. The real moments on protactinium, and their order, may be quite different, or they may vanish.", "The magnetic order is undecided, since the lowest states are too close to rank with confidence.", "A distortion to a lower symmetry strains the crystal by up to 1.1% and shifts atoms by up to 0.04 Å, which is averaged out in the structure that is given.", "Spin–orbit coupling takes the ground state's density of states at the Fermi level from 0.27 to 0.65 per eV per atom. So large a change may come from a sharp peak, and is then unreliable."]}, "run_times": {"this_property": ["Our DFT code, r²SCAN+rVV10 single point with Bader charges (28 atoms, 160 k-points, spin-polarised): 37 min on 32 vCPUs (Intel Xeon)."]}}